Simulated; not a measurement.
{"subject": "Diffusion of one N adatom on bare Si(100), with buckled dimers (p(2×2))", "series": ["Adatoms on bare Si(100), with buckled dimers (p(2×2)), in which the adatom changes", "N adatoms on bare faces of compounds and semiconductors, in which the substrate changes"], "substrate": "The cell has H₁₆Si₅₆ and one adatom, in 10.87 × 10.87 Å at 90°, and is 24.7 Å high. The slab was cut from the bulk crystal, with 7 atomic layers and an H-capped back. The lowest 2 layers and their H are held. Its lattice constants are r²SCAN+rVV10's. The p(2×2) buckling stands in for the real face's closely related c(4×2). The clean slab was relaxed in each semilocal method, also from one random shake, which found nothing lower by over 0.02 eV.", "method": {"r²SCAN+rVV10": "Plane-wave PAW in the DFT code, with a cutoff of 510 eV (the middle of a smooth one), 2 × 2 k-points shifted off Γ, Gaussian smearing of 0.01 eV extrapolated to zero, and a dipole correction. Spin is collinear, with a free moment. Each site and saddle is converged to 0.03 eV/Å on DFT's own forces, and each saddle's DFT curvature along its path is negative or nearly zero, unless a doubt says otherwise. Forces had an SCF tolerance of 1e-6 eV an atom, which is looser than the default. Each energy had the default, and the program's search for lower electronic states.", "rev-vdW-DF2": "Converged in the same way in the same cell, with a cutoff of 510 eV. Its points began at r²SCAN+rVV10's, and it had no search of its own for other sites or paths.", "PBEsol": "Converged in the same way in the same cell, with a cutoff of 510 eV. Its points began at r²SCAN+rVV10's, and it had no search of its own for other sites or paths.", "HSE06+D3(BJ)": "Single points on r²SCAN+rVV10's structures, at 510 eV, with the search for lower electronic states. D3 has its published weights, under which its coefficients can jump along a path, so the barriers are HSE06's without it. Only each route's highest saddle was repeated.", "search": "The learned potential PET-MAD-S v1.6.0, corrected to this case's 466 r²SCAN+rVV10 points, proposed the structures. From 17 unlike places it found 36 sites and traced 221 paths between sites. Exchange with the surface's atoms isn't covered. Every energy here is DFT's, but which sites a saddle joins, and the stability of each point in other directions, rest on that corrected potential. Routes that stop at a minimum beneath the surface weren't sought.", "left_out": "The energies have no zero-point or thermal part, and no spin–orbit coupling. The cell is neutral, and the surface has no defects but those named."}, "known_errors": ["Against 87 measured barriers on flat faces, mostly of metals, r²SCAN+rVV10's median error is 26% (0.08 eV), more often too high than too low, which misses our mark of 20%. Between cases that share an adatom or a substrate and differ by over 0.1 eV, it has the right order in 169 of 186 pairs, with a mean error of 47% of the mean difference. The measurements have errors too, and those of different laboratories sometimes differ severalfold. Only 9 of them aren't on metals (Ge(001), Si(001), TiO2(110), graphene), and there the median error is 31% (0.09 eV), or 26% in PBEsol.", "Against 26 measured adsorption energies of metal atoms, nearly all on metals, r²SCAN+rVV10's median error is 26% (0.53 eV; always guessing the measured median gives 15%), and it binds too strongly in 21. That misses our mark of 10%.", "A harder search from other starts, begun on another potential, was made for 19 random cases of this sort (4 slower ones, on the less symmetric faces above all, had not ended, and may do worse). It changed 1 of 18 barriers by over 0.03 eV (+0.12 eV), and 3 more had a value in only one of the searches. Rearranged structures are only met by chance, and it met one over 0.1 eV below the usual search's lowest in 4 of those cases. In one its lowest site was 0.1 eV (3%) lower.", "Thicker or wider slabs of this sort weren't tried with an adatom."], "meanings": "An adsorption energy is from the clean slab and the free atom, and is negative where the atom binds. A barrier for hopping is the highest saddle on the lowest route that was found from the adatom's lowest site to a copy of it, less that site's energy. A structure counts as rearranged, and not as a site, if an atom of the slab has left its place, or if the adatom lies over 2 Å below where it would touch the slab from above (by covalent radii).", "doubts": ["Some of these results are doubtful; see the notes after them."], "energies_eV": {"barrier for hopping, in the easiest direction": {"r²SCAN+rVV10": 1.127, "rev-vdW-DF2": 0.846, "PBEsol": 0.916, "HSE06": 1.091}, "barrier for hopping, in any other direction": {"r²SCAN+rVV10": 1.511, "rev-vdW-DF2": 1.374, "PBEsol": 1.37, "HSE06": 1.509}, "adsorption energy": {"r²SCAN+rVV10": -5.279, "rev-vdW-DF2": -5.526, "PBEsol": -5.917, "HSE06+D3(BJ)": -5.068}, "adsorption energy in the rearranged structure": {"r²SCAN+rVV10": -5.631}}, "agreement_between_methods": ["The barrier for hopping spans 0.281 eV among these 4 methods, or 28% of their mean size.", "The adsorption energy spans 0.849 eV among these 4 methods, or 16% of their mean size.", "They agree on the sign of each energy that more than one of them gives."], "rates_per_second": {"about": "At 25, 100, 250 and 400 °C, for crossing one copy of that saddle from the site that its barrier counts from, by transition-state theory with no tunnelling or recrossing. The prefactors haven't been checked against measurements, and an error of 0.1 eV in a barrier changes a rate 49-fold at 25 °C and 5.6-fold at 400 °C.", "hopping, in the easiest direction": {"prefactor": "6.2e12, 7.8e12, 1.1e13, 1.4e13 (assumed to be kT/h, so these rates may be tenfold off or more)", "r²SCAN+rVV10": "5.5e-7, 4.7e-3, 1.5e2, 5.1e4", "rev-vdW-DF2": "3.1e-2, 2.9e1, 7.7e4, 6.5e6", "PBEsol": "2.0e-3, 3.3e0, 1.6e4, 1.9e6", "HSE06": "2.2e-6, 1.4e-2, 3.4e2, 9.5e4", "fastest_over_slowest": "5.6e4, 6.2e3, 5.1e2, 1.3e2"}, "hopping, in any other direction": {"prefactor": "6.2e12, 7.8e12, 1.1e13, 1.4e13 (assumed to be kT/h, so these rates may be tenfold off or more)", "r²SCAN+rVV10": "1.8e-13, 3.0e-8, 3.0e-2, 6.8e1", "rev-vdW-DF2": "3.7e-11, 2.2e-6, 6.3e-1, 7.2e2", "PBEsol": "4.3e-11, 2.4e-6, 6.9e-1, 7.8e2", "HSE06": "1.9e-13, 3.2e-8, 3.2e-2, 7.1e1", "fastest_over_slowest": "2.4e2, 80, 23, 11"}}, "routes_in_r²SCAN+rVV10": {"barrier for hopping, in the easiest direction": "The route runs along the dimer rows. On the corrected potential the route has 31 moves, of 0.1, 1.3, 1.0, 0.8, 0.2, 0.1, 0.2, 0.1, 0.9, 0.0, 0.9, 0.2, 0.3, 0.7, 0.1, 0.1, 0.1, 0.7, 0.3, 0.2, 0.9, 0.0, 0.9, 0.1, 0.2, 0.1, 0.2, 0.8, 1.0, 1.3 and 0.1 Å, and advances by (-5.4, -5.4) Å. A move of under 0.3 Å is the surface's own rearrangement, such as a dimer's flip.", "barrier for hopping, in any other direction": "The route runs across the dimer rows. On the corrected potential the route has 8 moves, of 0.0, 2.0, 0.7, 0.3, 3.9, 1.1, 1.3 and 0.1 Å, and advances by (-5.4, 5.5) Å. A move of under 0.3 Å is the surface's own rearrangement, such as a dimer's flip."}, "sites_and_saddles_in_r²SCAN+rVV10": {"lowest site": {"nearest_neighbours_A": "1 Si at 1.64, 1 Si at 1.65", "height_over_the_clean_slab's_outermost_atom_A": 0.4, "most_displaced_atom_of_the_slab": "Si, by 0.54 Å", "adatom's_Bader_charge_e": -2.18, "adatom's_Hirshfeld_moment_muB": 0.0, "atoms_around_the_adatom_A": "N 0.00 0.00 0.00; Si 0.99 -0.99 -0.85; Si -0.97 0.97 -0.92; Si -2.77 -0.15 -1.86; Si 0.15 2.77 -1.86; Si 2.81 0.01 -1.90; Si -0.01 -2.80 -1.91; Si 1.35 1.31 -3.32; Si -1.31 -1.35 -3.32; Si -3.62 -1.81 -0.38; Si 1.81 3.62 -0.38; Si -2.09 -3.42 -1.13; Si 3.42 2.09 -1.13"}, "saddle of the hop in the easiest direction": {"energy_over_the_lowest_site_eV": 1.127, "place": "beneath the surface", "nearest_neighbours_A": "2 Si at 1.80, 1 Si at 1.89", "height_over_the_clean_slab's_outermost_atom_A": -0.89, "most_displaced_atom_of_the_slab": "Si, by 0.89 Å", "adatom's_Hirshfeld_moment_muB": 0.0, "adatom's_rough_share_of_the_motion_along_the_path": 0.44, "atoms_around_the_adatom_A": "N 0.00 0.00 0.00; Si -0.44 -0.73 1.59; Si 1.50 0.70 -0.71; Si -1.49 1.08 0.44; Si -1.18 -2.07 -0.64; Si 0.37 2.01 -2.23; Si -2.32 -0.76 -2.18; Si -0.89 3.16 -0.58; Si 2.57 2.23 0.82; Si 3.04 -0.78 -1.81; Si -3.55 0.54 -0.66; Si -1.00 0.63 -3.49; Si 0.40 -3.48 -1.78; Si 1.16 3.94 0.18; Si -2.78 -3.01 0.92"}, "saddle of the hop in another direction": {"energy_over_the_lowest_site_eV": 1.511, "nearest_neighbours_A": "1 Si at 1.65, 1 Si at 1.70", "height_over_the_clean_slab's_outermost_atom_A": -1.42, "most_displaced_atom_of_the_slab": "Si, by 0.92 Å, with its neighbours 1 Si at 2.40, 1 Si at 2.42, 1 Si at 2.46 Å", "adatom's_Bader_charge_e": -2.12, "adatom's_Hirshfeld_moment_muB": 0.08, "cell's_moment_muB": 1.0, "highest_filled_and_lowest_empty_level_at_the_sampled_k_points_from_the_vacuum_eV": {"r²SCAN+rVV10": [-5.25, -4.85], "HSE06+D3(BJ)": [-5.38, -4.68]}, "adatom's_rough_share_of_the_motion_along_the_path": 0.26, "atoms_around_the_adatom_A": "N 0.00 0.00 0.00; Si -0.61 1.51 0.24; Si 0.90 -0.65 -1.28; Si -2.05 -0.12 1.38; Si 2.33 -2.06 -0.08; Si -0.49 -1.85 -2.77; Si -1.86 2.37 -1.53; Si 0.43 3.02 1.68; Si 2.19 0.85 -2.67; Si -3.24 -1.69 -0.04; Si -1.84 -3.14 -1.32; Si -3.74 1.48 0.79; Si 1.35 -3.62 1.41"}, "other site 1": {"energy_over_the_lowest_site_eV": 0.409, "nearest_neighbours_A": "1 Si at 1.74, 1 Si at 1.82, 1 Si at 1.83", "height_over_the_clean_slab's_outermost_atom_A": -0.84, "most_displaced_atom_of_the_slab": "Si, by 1.36 Å, with its neighbours 1 Si at 2.34, 1 Si at 2.41, 1 Si at 2.44 Å", "adatom's_Hirshfeld_moment_muB": 0.01, "cell's_moment_muB": 1.0, "highest_filled_and_lowest_empty_level_at_the_sampled_k_points_from_the_vacuum_eV": {"r²SCAN+rVV10": [-5.01, -4.67]}, "atoms_around_the_adatom_A": "N 0.00 0.00 0.00; Si -0.44 1.44 0.87; Si -1.06 -1.34 -0.65; Si 1.33 0.90 -0.88; Si 0.12 2.35 -2.26; Si -2.49 -0.25 -2.14; Si 2.04 2.62 0.63; Si 0.22 -2.98 -1.85; Si 2.97 -0.41 -1.94; Si -2.54 2.47 0.98; Si -2.78 -2.40 0.72; Si -1.20 3.61 -0.71; Si -3.71 1.09 -0.61; Si -1.23 1.05 -3.59; Si 1.57 -1.71 -3.33"}, "rearranged structure": {"energy_over_the_lowest_site_eV": -0.351, "nearest_neighbours_A": "1 Si at 1.80, 1 Si at 1.81, 1 Si at 1.83", "height_over_the_clean_slab's_outermost_atom_A": -0.91, "most_displaced_atom_of_the_slab": "Si, by 2.36 Å, with its neighbours 1 Si at 2.34, 1 Si at 2.39, 1 Si at 2.40 Å", "adatom's_Hirshfeld_moment_muB": 0.0, "cell's_moment_muB": 1.0, "highest_filled_and_lowest_empty_level_at_the_sampled_k_points_from_the_vacuum_eV": {"r²SCAN+rVV10": [-5.12, -4.48]}, "atoms_around_the_adatom_A": "N 0.00 0.00 0.00; Si -1.13 1.33 0.43; Si 1.53 0.73 -0.64; Si -0.80 -1.53 -0.60; Si -2.19 -0.51 -2.16; Si 0.53 2.19 -2.17; Si -3.30 0.82 -0.54; Si 0.56 -3.18 -1.72; Si 2.62 2.53 0.53; Si -0.86 0.87 -3.47; Si -0.82 3.51 -0.78; Si 3.20 -0.56 -1.77; Si -2.47 -2.64 0.80; Si -1.02 3.35 1.59; Si 1.90 -1.90 -3.22"}}, "clean_surface": {"band_edges_on_a_Γ_centred_2x2_mesh_from_the_vacuum_eV": {"r²SCAN+rVV10": [-5.36, -4.98], "HSE06+D3(BJ)": [-5.52, -4.79]}, "the_same_at_the_k_points_of_the_adatom's_runs,_which_can_miss_the_edges": {"r²SCAN+rVV10": [-5.35, -4.9], "HSE06+D3(BJ)": [-5.51, -4.7]}}, "free_atom": {"moment_muB": {"r²SCAN+rVV10": 3.0, "rev-vdW-DF2": 3.0, "PBEsol": 3.0, "HSE06+D3(BJ)": 3.0}}, "notes_on_the_results": {"doubts": ["The search in r²SCAN+rVV10 ended with a site or path that DFT hadn't converged and that might change a barrier.", "The search in r²SCAN+rVV10 stopped at its limit of paths or time, with rival routes untraced, so a barrier may be too high, and the direction that is called the easiest is only the easiest that was found.", "The search met a structure in which the atom has gone beneath the surface, or displaced or reacted with its atoms, and which is 0.35 eV lower in r²SCAN+rVV10. So any barriers are those of a metastable adatom, and the barrier to that structure, which wasn't calculated, may be lower.", "The saddle of the hop in the easiest direction lies beneath the surface.", "At the saddle of the hop in the easiest direction an atom far from the adatom has moved by 0.8 Å, so its energy probably depends on the cell's size.", "At the rearranged structure an atom far from the adatom has moved by 0.7 Å, so its energy probably depends on the cell's size.", "In r²SCAN+rVV10 the lowest site and saddle of the hop in the easiest direction have partly filled or nearly touching levels, so the energy and moment there may depend on the cell and the k-mesh, and no polaron was sought.", "For the lowest site, saddle of the hop in the easiest direction, saddle of the hop in another direction and clean slab, the program warned in HSE06+D3(BJ) that D3's coefficients switch near this geometry, which affects the adsorption energy.", "In HSE06+D3(BJ) the lowest site and saddle of the hop in the easiest direction have partly filled or nearly touching levels, so the energy and moment there may depend on the cell and the k-mesh, and no polaron was sought."]}, "run_times": ["r²SCAN+rVV10 relaxation of a clean slab (72 atoms): 61 s on 16 vCPUs (AMD EPYC).", "search for sites and paths on the learned potential PET-MAD-S v1.6.0 (73 atoms): 1,174 s on 8 vCPUs (AMD EPYC).", "r²SCAN+rVV10 single points that steer the search in the DFT code, 52 runs (73 atoms): 44 to 431 s each on 16 vCPUs (AMD EPYC, AMD EPYC 9755, Intel Xeon, Intel Xeon 6975P-C, Intel Xeon Platinum 8488C).", "search for sites and paths on the learned potential PET-MAD-S v1.6.0, corrected to the DFT points so far, 18 runs (73 atoms): 2,039 to 12,317 s each on 16 vCPUs (AMD EPYC, Intel Xeon).", "r²SCAN+rVV10 points that settle a minimum, and its search for lower states, in the DFT code, 6 runs (73 atoms): 249 to 1,140 s each on 16 vCPUs (AMD EPYC, AMD EPYC 9755, Intel Xeon).", "r²SCAN+rVV10 points that settle a saddle, and its search for lower states, in the DFT code, 25 runs (73 atoms): 258 to 2,656 s each on 16 vCPUs (AMD EPYC, AMD EPYC 9755, Intel Xeon, Intel Xeon 6975P-C).", "r²SCAN+rVV10 single points that steer the search in the DFT code, 22 runs (73 atoms): 12 to 32 s each on one H100.", "r²SCAN+rVV10 points that settle a saddle, and its search for lower states, in the DFT code, 9 runs (73 atoms): 38 to 168 s each on one H100.", "r²SCAN+rVV10 points that settle a minimum, and its search for lower states, in the DFT code (73 atoms): 54 s on one H100.", "r²SCAN+rVV10 single point of a clean slab, with the search for lower states, in the DFT code (72 atoms): 67 s on 16 vCPUs (AMD EPYC).", "r²SCAN+rVV10 states of a free atom in the DFT code (1 atoms): 41 s on 8 vCPUs (AMD EPYC).", "r²SCAN+rVV10 single point of a clean slab, for its band edges, in the DFT code (72 atoms): 7 s on one H100.", "rev-vdW-DF2 relaxation of a clean slab, 2 runs (72 atoms): 26 to 85 s each on 16 vCPUs (AMD EPYC).", "rev-vdW-DF2 single point of a clean slab, with the search for lower states, in the DFT code (72 atoms): 47 s on 16 vCPUs (AMD EPYC).", "rev-vdW-DF2 states of a free atom in the DFT code (1 atoms): 34 s on 8 vCPUs (AMD EPYC).", "rev-vdW-DF2 points that settle a minimum, and its search for lower states, in the DFT code, 2 runs (73 atoms): 24 to 35 s each on one H100.", "rev-vdW-DF2 points that settle a saddle, and its search for lower states, in the DFT code, 2 runs (73 atoms): 33 to 39 s each on one H100.", "PBEsol relaxation of a clean slab, 2 runs (72 atoms): 13 to 61 s each on 16 vCPUs (AMD EPYC).", "PBEsol single point of a clean slab, with the search for lower states, in the DFT code (72 atoms): 36 s on 16 vCPUs (AMD EPYC).", "PBEsol states of a free atom in the DFT code (1 atoms): 15 s on 8 vCPUs (AMD EPYC).", "PBEsol points that settle a minimum, and its search for lower states, in the DFT code, 2 runs (73 atoms): 21 to 27 s each on one H100.", "PBEsol points that settle a saddle, and its search for lower states, in the DFT code, 2 runs (73 atoms): 32 s each on one H100.", "HSE06+D3(BJ) single point of a clean slab, with the search for lower states, in the DFT code (72 atoms): 26 s on one H100.", "HSE06+D3(BJ) states of a free atom in the DFT code (1 atoms): 25 s on 8 vCPUs (AMD EPYC).", "HSE06+D3(BJ) single point of a clean slab, for its band edges, in the DFT code (72 atoms): 10 s on one H100.", "HSE06+D3(BJ) single points, with the search for lower states, in the DFT code (73 atoms): 49 s on one H100."]}